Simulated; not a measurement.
{"formula": "Sn4SbTe2Se", "space_group": "P2/m", "property": "optical response and colour of a metal", "method": {"name": "r²SCAN+rVV10", "program": "dft", "known_error": "In our tests on 21 metals, its reflectance near 633 nm missed the measured one by 4 percentage points in the median, but by 19 to 28 in copper, TiN and AuAl₂, and in an earlier test by 38 in VN."}, "notes": ["The spectrum is that of independent particles, without local fields or spin–orbit coupling. The free electrons' damping isn't calculated, but taken as 0.1 eV. The transitions between bands are smeared by 0.1 eV, and their lifetimes, which would smooth peaks and dips, are left out.", "A reflectance is a flat surface's at normal incidence, and the colour is that of its mirror reflection in daylight. They and ε are means over polarisations. The film is free-standing and has that mean ε, and the sunlight is AM1.5G. The sphere is far smaller than the wavelength, and a value for a range is a mean over photon energy.", "The lowest plasmon is taken as the first energy at which ε₁ rises through zero with an ε₂ under 2, or under 5 if that zero is sharp. The strongest peak of energy loss can lie far higher. Over 8 eV ε₁ often grazes zero, so the plasmon can be many eV wide, and another zero could have counted. Its energy hasn't been tested against measurement."], "values": {"unscreened_plasma_energy_of_free_electrons_eV": 4.46, "least_unscreened_plasma_energy_over_polarisations_eV": 4.37, "polarisation_of_plasmon_and_onset": "none, as they are those of the mean ε", "lowest_plasmon_eV": 15.01, "interband_onset_eV": null, "reflectance_percent": {"450 nm": 72, "550 nm": 71, "633 nm": 73, "650 nm": 73}, "permittivity_at_633_nm": {"ε1": -20, "ε2": 43}, "interband_ε2": {"0.5 eV": 25, "0.75 eV": 12, "1 eV": 21, "1.25 eV": 56, "1.5 eV": 66, "2 eV": 40, "3 eV": 14, "5 eV": 2.8}, "plasmonic_quality_−ε1/ε2_at_633_nm": 0.46, "colour_CIELAB": {"L*": 88, "a*": 2, "b*": 0, "C*": 2}, "sunlight_absorbed_by_an_opaque_piece_percent": 32, "daylight_through_a_10_nm_film_percent": 11, "width_of_hyperbolic_range_eV": 0.0, "absorption_of_a_small_sphere_in_water_um2_per_um3": {"400 to 700 nm": 8.5, "700 to 1350 nm": 2.0}, "mean_interband_ε2_from_800_to_2500_nm": 35}, "structure": {"cell": {"a": 7.539, "b": 4.352, "c": 7.591, "beta": 109.46}, "sites": [["Sn", "2m", 0.2577, 0, 0.7645], ["Sn", "2n", 0.2461, 0.5, 0.2363], ["Sb", "1a", 0, 0, 0], ["Te", "1f", 0, 0.5, 0.5], ["Te", "1g", 0.5, 0, 0.5], ["Se", "1e", 0.5, 0.5, 0]], "relaxed_in": "r²SCAN+rVV10", "starting_structure": "a calculated one from the Alexandria database"}, "ground_state": {"method": "r²SCAN+rVV10", "program": "dft", "energy_above_hull_meV_per_atom": 40, "magnetic_order": "none"}, "notes_on_the_results": {"notes": ["The free electrons' plasma energy is 4.46 eV (4.5 at 49° from a, 4.5 along b and 4.4 at 29° from c). The mean ε₁ first rises through zero at 0.73 eV, but with an ε₂ of 17 that is too damped to count as a plasmon. The lowest zero that is sharp, or has little loss, is the plasmon at 15.01 eV.", "Up to 8 eV, the mean ε₂ of the transitions between bands has local peaks of 68 at 1.4 eV and 5.2 at 6.7 eV. It is already over 1 at 0.3 eV, the lowest energy that is looked at, so no onset is given. A clear window, in which it stays under 1 just above the plasmon, is looked for only where the plasmon lies under 5 eV.", "At 633 nm, depending on the polarisation, the reflectance runs from 72 to 75%, a contrast of 2 points by the unrounded values.", "Between 0.5 and 5 eV, a small sphere of it in water absorbs with its most prominent peak at 4.94 eV, where its cross-section for each volume is 186 μm² per μm³ and ε is −3.3 + 2.6i. The sphere's plasmon needs ε₁ near −3.5 and a small ε₂.", "From 1.43 eV to 1.63 eV, ε₁ is negative for one polarisation and positive for another. But to count as hyperbolic it has to be larger in size than ε₂ in both, and no such range is 0.05 eV wide. Within that stretch it comes nearest at 1.54 eV, where ε is −7.2 + 56i at 33° from c and 9.2 + 69i at 52° from a."]}, "run_times": {"this_property": ["r²SCAN+rVV10 single point with independent-particle optics (8 atoms, 250 k-points, 124 bands, k·p interpolation between the k-points): 49 s on 16 vCPUs (AMD EPYC)."]}}